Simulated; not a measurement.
{"formula": "Ca2RhCu3", "space_group": "R-3m", "property": "dilute substitutional solute", "of": {"solute": "Sn"}, "method": {"name": "r²SCAN supercell, relaxed in a fixed cell and corrected for its strain", "program": "dft", "known_error": "In pure non-magnetic metals, plain r²SCAN missed 22 measured heats of solution by 0.13 eV on average and up to 0.5, 32 changes of volume by 0.6 Å³ and up to 3.8, with transition metals' the worst, and 18 bindings with a vacancy by 0.07 eV and up to 0.2, and all three heats at saturation were 0.3 to 0.7 eV too high; no compound was checked."}, "notes": ["One atom of Sn took the place of one of Cu or Rh or Ca in a supercell of 48 atoms that repeats every 10.2 Å, and the atoms were relaxed in the fixed cell. Each of three unlike sites was calculated."], "values": {"replaces": "Cu", "heat_of_solution_from_its_element_eV": -0.72, "chemical_potential_of_the_replaced_atom_for_that_heat_from_its_element_eV": -0.16, "heat_of_solution_at_saturation_eV": 0.91, "change_of_volume_Å3_per_solute_atom": 13.9}, "structure": {"cell": {"a": 5.119, "c": 13.334}, "sites": [["Ca", "6c", 0, 0, 0.3741], ["Rh", "3a", 0, 0, 0], ["Cu", "9d", 0.5, 0, 0.5]], "relaxed_in": "r²SCAN", "starting_structure": "a calculated one from the Alexandria database"}, "ground_state": {"method": "r²SCAN", "program": "dft", "energy_above_hull_meV_per_atom": 0, "magnetic_order": "none"}, "notes_on_the_results": {"notes": ["Its heat of solution on Cu is −0.72 eV, counted from grey Sn (space group Fd-3m), so dissolving it gives off heat. That is for the growth of the host that favours the solute most, with a chemical potential, counted from the element at 0 K, of −0.16 eV for Cu, in equilibrium with solid Ca₅Rh₂ from Alexandria and solid CaRhCu from Alexandria. The heat would be −0.45 eV on Rh and −0.39 eV on Ca, in the growth that favours each. So those differences needn't be site preferences. The Sn prefers the site of Cu to that of Ca by 0.53 eV where the host is grown poorest in Cu, the site of Cu to that of Rh by 0.22 eV where it is poorest in Rh, and the site of Cu to that of Ca by 0.23 eV where it is poorest in Ca. At saturation the heat on Cu is 0.91 eV, with chemical potentials, counted from the elements at 0 K, of −1.53 eV for Sn and −0.06 eV for Cu, in equilibrium with solid CaCu₅ from the Materials Project, solid CaRhCu from Alexandria and solid Ca₂Sn from the Materials Project. That heat depends on how stable solid CaRhCu really is, for which only a predicted structure was used. The higher the heat at saturation, the less dissolves. r²SCAN puts grey tin about 0.1 eV too low beside the metal, which raises a heat that is counted from it.", "With the Sn on Cu, relaxing moves the nearest atoms: 4 Cu by 0.09 Å outwards; 2 Rh by 0.06 Å outwards; 4 Ca by 0.07 Å outwards. The Sn stays on the site, and as nearest neighbours has 4 Cu at 2.65 Å, 2 Rh at 2.73 Å and 4 Ca at 3.13 Å. By the cell's stress and the host's bulk modulus, each atom of Sn would swell the crystal by 13.9 Å³, or 83% of a mean atom's volume. For the fixed cell's strain, 0.04 eV has been taken off its energy there. For a large misfit, larger cells changed the heats by up to 0.2 eV in our three tests, and may change them by more. This state has no moments, and no run started with one on the solute.", "On Rh the Sn would change the volume by +15.7 Å³, and has 6 Cu at 2.74 Å and 6 Ca at 3.12 Å. On Ca it would change the volume by −5.2 Å³, and has 3 Rh at 2.90 Å, 9 Cu at 3.04 to 3.17 Å and 4 Ca at 3.09 to 3.26 Å.", "No site between the atoms was calculated. Each cell was relaxed again after the Sn had been pushed 0.3 Å off its place, so that no symmetry could hold it. That gained no more than 0.02 eV. A lower form may still have been missed. Zero-point motion and the entropy of vibrations are left out."]}, "run_times": {"this_property": ["Choice of a supercell: 3 s on 16 vCPUs (AMD EPYC).", "r²SCAN single point, 3 runs (6 atoms, 12×12×12 k-mesh): 22 to 25 s each on 4 vCPUs (Intel Xeon), summing to 69 s.", "r²SCAN single point, 6 runs (48 atoms): from 28 s (25 k-points, spin-polarised) to 2.9 min (6×6×6 k-mesh) on 16 vCPUs (Intel Xeon), summing to 8.5 min.", "r²SCAN relaxation in a fixed cell, 9 runs (48 atoms, 25 k-points): from 9 s (4 steps) to 2.3 min (6 steps) on 16 vCPUs, summing to 7.4 min.", "Together these used 4.3 vCPU-hours.", "Its runs, timed or not, include those on the perfect crystal, but not any shared ones behind its elements' energies and its competing phases."]}}